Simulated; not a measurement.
{"formula": "Ba4CaS5", "space_group": "R-3m", "property": "band gap under pressure", "method": {"name": "r²SCAN+rVV10, from cells of slightly less and more volume with the shape and atoms relaxed, at 0 K", "program": "dft", "known_error": "In our tests of r²SCAN on nine mostly stiff crystals without moments, the gap's dE/d ln V was on average 1.0 eV from the measured one and its dE/dP 7 meV per GPa, though a soft crystal's error per GPa can be many times that."}, "notes": ["The remaining notes are on the crystal's structure and ground state.", "The gap in r²SCAN+rVV10 is typically 20 to 30% too narrow, by our tests."], "values": {"gap_slope_with_pressure_meV_per_GPa": -36.8, "gap_slope_with_log_volume_eV": 1.8, "least_direct_gap_slope_with_log_volume_eV": 2.12, "hydrostatic_bulk_modulus_GPa": 48.9}, "structure": {"cell": {"a": 4.413, "c": 54.338}, "sites": [["Ba", "6c", 0, 0, 0.2014], ["Ba", "6c", 0, 0, 0.3959], ["Ca", "3a", 0, 0, 0], ["S", "3b", 0, 0, 0.5], ["S", "6c", 0, 0, 0.0973], ["S", "6c", 0, 0, 0.3054]], "relaxed_in": "r²SCAN+rVV10", "starting_structure": "a calculated one from the Alexandria database"}, "ground_state": {"method": "r²SCAN+rVV10", "program": "dft", "energy_above_hull_meV_per_atom": 33, "band_gap_eV": 2.41, "magnetic_order": "none"}, "notes_on_the_results": {"notes": ["With 2% less and more volume (steps of 0.02 in ln V), and the shape and atoms relaxed, the pressure changes by +1.02 and −0.94 GPa, which is a bulk modulus of 48.9 GPa. Each 1% of volume changes a by 0.35% and c by 0.30%.", "The r²SCAN+rVV10 gap changes by −37 meV when squeezed and by +35 meV when stretched, so dE/d ln V is 1.80 eV and dE/dP is −36.8 meV per GPa.", "The least direct gap changes by −44 meV when squeezed and by +41 meV when stretched, so its dE/d ln V is 2.12 eV and its dE/dP is −43.3 meV per GPa."]}, "run_times": {"this_property": ["r²SCAN+rVV10 relaxation in a fixed cell, 5 runs (10 atoms, 169 k-points): from 5 s (1 step) to 13 s (3 steps) on 16 vCPUs (Intel Xeon), summing to 46 s.", "r²SCAN+rVV10 single point with band energies, 3 runs (10 atoms, bands at 20 k-points): from 5 s to 6 s (both of those: 25 k-points) on 4 vCPUs (AMD EPYC), summing to 17 s.", "Together these used 13 vCPU-minutes."]}}